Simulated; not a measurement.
{"formula": "NiAs2", "space_group": "Pbca", "property": "orbital make-up of the electronic states", "method": {"name": "r²SCAN, with Löwdin's projections of the states", "program": "our DFT code", "known_error": "In our tests on 61 crystals, our DFT code and VASP agreed within 0.05 eV on a centre and 1 point on a share nine times in ten, but another choice of orbitals often changes a share by 10 to 60% of itself, and typically moves a centre by 0.1 eV, or by 0.3 for an early metal's d and 0.7 for a metal's p."}, "notes": ["Our DFT code projects the states on free atoms' orbitals, made orthogonal by Löwdin's method, and our own script averages over energy, so counts and shares are approximate.", "A shell's centre is the mean energy of the middle 80% of its filled states, over all its element's atoms, and its marks are the means around their 10% and 90% points. Its count includes its share of the bonds, so a formally empty shell has one too.", "Energies are from the Fermi level, and states are counted down to −12 eV, or −17 for As 4s and As 4p. A shell may have gaps between its marks, so its centre is a mean and needn't be a level. Weight in a distant band can pull a mark far out, and the centre too.", "Densities of states are of both spins, and are converged to about 5%, except beside narrow peaks and in dips. Those at the Fermi level are averaged over about 0.1 eV, so beside a steep edge they take in its tail.", "The rest of the states lies in shells that aren't named, such as most elements' outer s, or in no orbital, as between the atoms. Most metals' empty p shells aren't projected on, so their neighbours' counts and shares take in part of that weight."], "structure": {"cell": {"a": 5.758, "b": 5.837, "c": 11.443}, "sites": [["Ni", "8c", 0.0036, 0.1755, 0.1285], ["As", "8c", 0.1197, 0.5554, 0.181], ["As", "8c", 0.1342, 0.1892, 0.9311]], "relaxed_in": "r²SCAN", "starting_structure": "a calculated one from the Materials Project"}, "values": {"filled_shells": {"Ni 3d": {"electrons_per_atom": 8.7, "centre_eV": -2.82, "lower_mark_eV": -4.3, "upper_mark_eV": -1.8}, "As 4s": {"electrons_per_atom": 1.7, "centre_eV": -11.18, "lower_mark_eV": -13.6, "upper_mark_eV": -5.9}, "As 4p": {"electrons_per_atom": 3.4, "centre_eV": -3.76, "lower_mark_eV": -7.9, "upper_mark_eV": -1.1}}, "states_at_the_fermi_level_per_eV_per_atom": 0.14, "mean_states_per_eV_per_atom_in_ranges_from_the_fermi_level": {"−1.5 to 0 eV": 0.4, "−0.3 to 0 eV": 0.14, "0 to 0.3 eV": 0.22, "0 to 1.5 eV": 0.4}, "shares_at_the_fermi_level_percent": {"As 4p": 52, "Ni 3d": 34, "As 4s": 10, "the rest": 4}, "states_at_the_fermi_level_per_eV_per_atom_of_its_element": {"Ni 3d": 0.15, "As 4s": 0.022, "As 4p": 0.11}}, "ground_state": {"method": "r²SCAN", "program": "our DFT code", "energy_above_hull_meV_per_atom": 0, "magnetic_order": "none"}, "notes_on_the_results": {"notes": ["Within 1.5 eV of the Fermi level the density of states, per eV and atom and averaged over about 0.1 eV, is highest (0.75) at the lower end of that range. Within 1.5 eV of the Fermi level it is lowest (0.13) at −0.05 eV."]}, "run_times": {"this_property": ["Our DFT code, r²SCAN single point with density of states (24 atoms, 108 k-points, 792-point k-mesh for the density of states): 1.7 min on 16 vCPUs (AMD EPYC)."]}}